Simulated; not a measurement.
{"formula": "Nb3Ge", "space_group": "Pm-3n", "property": "a calculation that gave no result", "of": {"calculation": "magnetocrystalline anisotropy", "settings": {"functional": "r2SCAN", "self-consistent": false}}, "method": {"name": "magnetocrystalline anisotropy, for the crystal as relaxed in r²SCAN", "program": "dft"}, "notes": ["The remaining notes are on the crystal's structure and ground state.", "A real form can lie above another if it is made at high pressure or temperature. DFT can also misrank two forms, as r²SCAN puts rutile above anatase, and hcp Co above bcc."], "caution": "The crystal's structure or ground state is in some doubt; see the notes after the results.", "structure": {"cell": {"a": 5.147}, "sites": [["Nb", "6c", 0.25, 0, 0.5], ["Ge", "2a", 0, 0, 0]], "relaxed_in": "r²SCAN", "starting_structure": "a calculated one from the Materials Project"}, "ground_state": {"method": "r²SCAN", "program": "dft", "energy_above_hull_meV_per_atom": 50, "magnetic_order": "ferromagnetic", "kind_of_order_is_decided_in_this_method": false}, "notes_on_the_results": {"notes": ["No orbital moments are given, since the spins' response to spin–orbit coupling could not be solved. By its cubic symmetry the crystal has no anisotropy of second order.", "The remaining notes are on the crystal's structure and ground state.", "Another structure of this formula, one from the Materials Project in space group P4_2/n, lies 42 meV per atom below the crystal.", "The magnetic order is undecided, since the lowest states are too close to rank with confidence. DFT often gives a metal weak moments that the real one lacks, so this one's may not be real."]}, "run_times": {"this_calculation": ["r²SCAN single point with force-theorem magnetic anisotropy, stopped by an error (8 atoms, 7×7×7 k-mesh, spin-polarised): 22 s on 16 vCPUs (AMD EPYC)."]}}